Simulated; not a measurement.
{"subject": "Diffusion of one Mo adatom on two layers of pseudomorphic Ru on Pt(111)", "series": ["Adatoms on two layers of pseudomorphic Ru on Pt(111), in which the adatom changes", "Mo adatoms on Pt(111), with a pseudomorphic cap beneath them, in which the cap changes"], "substrate": "The cell has Pt₄₈Ru₃₂ and one adatom, in 11.10 × 11.10 Å at 60°, and is 24.6 Å high. It was cut from the fcc crystal (a = 3.926 Å in r²SCAN+rVV10), with close-packed rows along x, and its lowest 32 atoms are held. The added element's arrangement is a chosen model, begun on the sites that continue the metal's own stacking, and wasn't compared with others, such as mixed, clustered or misfitted ones. The clean slab was relaxed in each semilocal method, also from one random shake, which found nothing lower by over 0.02 eV. No other reconstruction was tried, whatever the real face does.", "method": {"r²SCAN+rVV10": "Plane-wave PAW in the DFT code, with a cutoff of 570 eV (the middle of a smooth one), 3 × 3 k-points centred on Γ, Gaussian smearing of 0.15 eV extrapolated to zero, and a dipole correction. Sites and saddles were run without spin, unless a test of each found a lower magnetic state. Each site and saddle is converged to 0.03 eV/Å on DFT's own forces, and each saddle's DFT curvature along its path is negative or nearly zero, unless a doubt says otherwise. Forces had an SCF tolerance of 1e-6 eV an atom, which is looser than the default. Each energy had the default, and the program's search for lower electronic states.", "PBEsol": "Converged in the same way at its own lattice constant (-0.2%), with a cutoff of 420 eV. Its points began at r²SCAN+rVV10's, and it had no search of its own for other sites or paths.", "RPBE": "Converged in the same way at its own lattice constant (+1.7%), with a cutoff of 420 eV. Its points began at r²SCAN+rVV10's, and it had no search of its own for other sites or paths.", "search": "The learned potential PET-MAD-S v1.6.0 and then PET-OMAD-S v1.0.0, corrected to this case's 12 r²SCAN+rVV10 points, proposed the structures. From 6 unlike places it found 1 site and traced 1 path between sites, and 1 exchange with one surface atom, of which DFT followed the lowest if it came within about 0.6 eV of the hops. Every energy here is DFT's, but which sites a saddle joins, and the stability of each point in other directions, rest on that corrected potential. An exchange that DFT didn't follow can still end far below the adatom's lowest site.", "left_out": "The energies have no zero-point or thermal part, and no spin–orbit coupling. The cell is neutral, and the surface has no defects but those named."}, "known_errors": ["No measurement on a strained, capped, alloyed or partly covered metal was compared. Against 87 measured barriers on flat faces, mostly of metals, r²SCAN+rVV10's median error is 26% (0.08 eV), more often too high than too low, which misses our mark of 20%. Between cases that share an adatom or a substrate and differ by over 0.1 eV, it has the right order in 169 of 186 pairs, with a mean error of 47% of the mean difference. The measurements have errors too, and those of different laboratories sometimes differ severalfold. On the 67 that all three have, the median errors are 25% in r²SCAN+rVV10, 26% in PBEsol and 19% in RPBE.", "Against 26 measured adsorption energies of metal atoms, nearly all on metals, r²SCAN+rVV10's median error is 26% (0.53 eV; always guessing the measured median gives 15%), and it binds too strongly in 21. That misses our mark of 10%.", "A harder search from other starts, begun on another potential, was made for 24 random cases of this sort. It changed none of 31 barriers by over 0.03 eV, and 2 more had a value in only one of the searches. Rearranged structures are only met by chance, and it met one over 0.1 eV below the usual search's lowest in 1 of those cases. In one its lowest site was 1.6 eV (20%) higher.", "In 15 random cases on flat metals, two more layers with a finer k-mesh and more vacuum changed barriers by a mean of 0.01 eV (2% of their mean size) and at most 0.03 eV, and adsorption energies by a mean of 0.04 eV (1% or less of their mean size) and at most 0.14 eV. In 1 case the larger cell gave no barrier. In one more the two cells' lowest sites were unlike structures, 2.8 eV apart.", "In 11 random cases on flat metals, a wider cell changed barriers by a mean of 0.01 eV (3% of their mean size) and at most 0.07 eV, and adsorption energies by a mean of 0.04 eV (1% of their mean size) and at most 0.11 eV. In one more the two cells' lowest sites were unlike structures, 1.1 eV apart."], "meanings": "An adsorption energy is from the clean slab and the free atom, and is negative where the atom binds. A barrier for hopping is the highest saddle on the lowest route that was found from the adatom's lowest site to a copy of it, less that site's energy. A structure counts as rearranged, and not as a site, if an atom of the slab has left its place, or if the adatom lies over 2 Å below where it would touch the slab from above (by covalent radii).", "doubts": ["Some of these results are doubtful; see the notes after them."], "energies_eV": {"barrier for hopping, in the easiest direction": {"r²SCAN+rVV10": 0.657, "PBEsol": 0.639, "RPBE": 0.584}, "adsorption energy": {"r²SCAN+rVV10": -4.9, "PBEsol": -6.023, "RPBE": -4.644}}, "agreement_between_methods": ["The barrier for hopping spans 0.073 eV among these 3 methods, or 12% of their mean size.", "The adsorption energy spans 1.379 eV among these 3 methods, or 27% of their mean size.", "They agree on the sign of each energy that more than one of them gives."], "rates_per_second": {"about": "At 25, 100, 250 and 400 °C, for crossing one copy of that saddle from the site that its barrier counts from, by transition-state theory with no tunnelling or recrossing. Every method takes r²SCAN+rVV10's prefactors, which treat the adatom alone, on a held slab, as a quantum harmonic oscillator. The prefactors haven't been checked against measurements, and an error of 0.1 eV in a barrier changes a rate 49-fold at 25 °C and 5.6-fold at 400 °C.", "hopping, in the easiest direction": {"prefactor": "3.8e12, 3.7e12, 3.7e12, 3.7e12 (from vibrations of 3.6, 3.6 and 7.0 THz at the site, and 3.7 and 6.5 THz across the saddle)", "r²SCAN+rVV10": "3.0e1, 5.0e3, 1.7e6, 4.5e7", "PBEsol": "5.9e1, 8.8e3, 2.6e6, 6.1e7", "RPBE": "5.1e2, 4.8e4, 8.8e6, 1.6e8", "fastest_over_slowest": "17, 9.7, 5, 3.5"}}, "routes_in_r²SCAN+rVV10": {"barrier for hopping, in the easiest direction": "Routes of this height span the whole plane. On the corrected potential one of them has 1 move, of 2.8 Å, and advances by (-1.4, -2.4) Å."}, "sites_and_saddles_in_r²SCAN+rVV10": {"lowest site": {"place": "an hcp hollow (above an atom of the second layer)", "nearest_neighbours_A": "3 Ru at 2.35", "height_over_the_clean_slab's_outermost_atom_A": 1.57, "most_displaced_atom_of_the_slab": "Ru, by 0.17 Å", "adatom's_Bader_charge_e": 0.47, "adatom's_Hirshfeld_moment_muB": 0.0, "change_in_the_work_function_eV": -0.37, "atoms_around_the_adatom_A": "Mo 0.00 0.00 0.00; Ru -1.53 0.89 -1.54; Ru 1.53 0.89 -1.54; Ru 0.00 -1.77 -1.54; Ru 0.00 0.00 -3.58; Ru 0.00 3.24 -1.56; Ru -2.81 -1.62 -1.56; Ru 2.81 -1.62 -1.56"}, "saddle of the hop": {"energy_over_the_lowest_site_eV": 0.657, "place": "an fcc hollow (above no atom of the second layer)", "nearest_neighbours_A": "1 Ru at 2.27, 2 Ru at 2.34", "height_over_the_clean_slab's_outermost_atom_A": 1.52, "most_displaced_atom_of_the_slab": "Ru, by 0.23 Å", "adatom's_Bader_charge_e": 0.51, "adatom's_Hirshfeld_moment_muB": 0.0, "change_in_the_work_function_eV": -0.26, "adatom's_rough_share_of_the_motion_along_the_path": 0.53, "atoms_around_the_adatom_A": "Mo 0.00 0.00 0.00; Ru 1.50 -0.86 -1.47; Ru -1.66 -0.80 -1.45; Ru -0.14 1.84 -1.45; Ru -0.09 -3.17 -1.50; Ru 2.70 1.66 -1.50; Ru -2.89 1.67 -1.51; Ru -0.09 -1.53 -3.46; Ru 1.28 0.85 -3.46; Ru -1.46 0.84 -3.47"}}, "clean_surface": {"work_function_eV": {"r²SCAN+rVV10": 4.74, "PBEsol": 4.82, "RPBE": 4.46}, "top_layer's_d_band_centre_from_the_Fermi_level_eV": {"r²SCAN+rVV10": {"Ru": -1.55}}}, "free_atom": {"moment_muB": {"r²SCAN+rVV10": 6.0, "PBEsol": 6.0, "RPBE": 6.0}}, "notes_on_the_results": {"doubts": ["For the lowest site, the program warned in r²SCAN+rVV10 that it couldn't rule out a lower magnetic state."]}, "run_times": ["r²SCAN+rVV10 relaxation of a bulk metal in the DFT code (1 atoms): 10 s on 8 vCPUs (AMD EPYC).", "r²SCAN+rVV10 relaxation of a clean slab (80 atoms): 1,372 s on 16 vCPUs (AMD EPYC).", "search for sites and paths on the learned potential PET-MAD-S v1.6.0 (81 atoms): 300 s on 8 vCPUs (AMD EPYC).", "r²SCAN+rVV10 single points that steer the search in the DFT code, 2 runs (81 atoms): 935 to 1,308 s each on 16 vCPUs (Intel Xeon 6975P-C, Intel Xeon Platinum 8488C).", "search for sites and paths on the learned potential PET-OMAD-S v1.0.0, corrected to the DFT points so far, 2 runs (81 atoms): 172 to 346 s each on 8 vCPUs (AMD EPYC).", "r²SCAN+rVV10 points that settle a minimum, and its search for lower states, in the DFT code (81 atoms): 8,373 s on 16 vCPUs (Intel Xeon).", "r²SCAN+rVV10 points that settle a saddle, and its search for lower states, in the DFT code (81 atoms): 3,664 s on 16 vCPUs (Intel Xeon).", "r²SCAN+rVV10 single point of a clean slab, with the search for lower states, in the DFT code (80 atoms): 2,159 s on 16 vCPUs (Intel Xeon).", "r²SCAN+rVV10 states of a free atom in the DFT code (1 atoms): 34 s on 8 vCPUs (AMD EPYC).", "r²SCAN+rVV10 single points for the adatom's vibrations in the DFT code, 2 runs (81 atoms): 454 to 582 s each on 16 vCPUs (AMD EPYC).", "PBEsol relaxation of a bulk metal in the DFT code (1 atoms): 7 s on 8 vCPUs (AMD EPYC).", "PBEsol relaxation of a clean slab, 2 runs (80 atoms): 26 to 302 s each on 16 vCPUs (AMD EPYC).", "PBEsol single point of a clean slab, with the search for lower states, in the DFT code (80 atoms): 579 s on 16 vCPUs (Intel Xeon).", "PBEsol states of a free atom in the DFT code (1 atoms): 10 s on 8 vCPUs (AMD EPYC).", "PBEsol points that settle a minimum, and its search for lower states, in the DFT code (81 atoms): 862 s on 16 vCPUs (Intel Xeon).", "PBEsol points that settle a saddle, and its search for lower states, in the DFT code (81 atoms): 1,283 s on 16 vCPUs (Intel Xeon).", "RPBE relaxation of a bulk metal in the DFT code (1 atoms): 8 s on 8 vCPUs (AMD EPYC).", "RPBE relaxation of a clean slab, 2 runs (80 atoms): 28 to 320 s each on 16 vCPUs (AMD EPYC).", "RPBE single point of a clean slab, with the search for lower states, in the DFT code (80 atoms): 1,865 s on 16 vCPUs (Intel Xeon).", "RPBE states of a free atom in the DFT code (1 atoms): 9 s on 8 vCPUs (AMD EPYC).", "RPBE points that settle a minimum, and its search for lower states, in the DFT code (81 atoms): 547 s on 16 vCPUs (Intel Xeon).", "RPBE points that settle a saddle, and its search for lower states, in the DFT code (81 atoms): 555 s on 16 vCPUs (AMD EPYC)."]}